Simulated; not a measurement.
{"material": "amorphous SiO₂/largely crystalline HfO₂ with an oxide layer of 75% In and 25% Ta", "family": "dipole layers between amorphous silica and largely crystalline hafnia", "design": {"dopant": "Ta", "codopant": "In", "share": 75}, "added_cations_1e14_per_cm2": {"In": 5.44, "Ta": 1.81}, "method": "Learned potentials made this structure. NEP89 quenched the two films, and PET-MAD relaxed them, and then, with every mass set to 25 u, melted the middle of the stack at 5000 K, held it at 3200 K for 4.5 ps, cooled it to 1400 K in 9 ps and then to 100 K, and relaxed it. r²SCAN at 500 eV (PAW, Γ point, dipole correction) then relaxed it for up to 12 steps, towards 0.12 eV/Å. Atoms tagged 0 stayed where the potentials put them, and those tagged 2 moved as one body. The undoped stacks' and crystalline oxides' values were calculated beforehand in the DFT code, with the same PAW files. A threshold shift is the vacuum step of a blank, which is the same stack with a layer of HfO₂, less this stack's.", "check_against_measurements": "This method missed its check: for six elements, differences between mean shifts were 0.32 V off, where 0.25 was allowed and predicting no change gives 0.44. That supports a large change's direction, and not its size. The other quantities are unchecked. No measured shift was compared for In.", "limits": "There is no silicon channel, gate metal or fixed charge, and the layer was put at the interface by hand. The potentials have no explicit long-range electrostatics. PET-MAD's energies favour large dipoles more than r²SCAN's do, so it probably exaggerates differences between layers. The slab's free faces can set its gap. The melt's height is fixed by an assumed volume for each oxide, which the added thickness mostly repeats.", "note": "This is one small glass. Its step scatters from glass to glass by 0.6 to 1.2 V, depending on the layer, so only the mean of many is a prediction. A state's shares are as the DFT code divides it among the atoms, and another division would give other shares.", "zero_of_the_shifts": "The blank only adds HfO₂ to HfO₂, which should shift nothing, yet its vacuum step lies 0.26 ± 0.05 V from that of the stack with no layer, for an unknown cause. So the zero of these shifts is unsure by about that much, and those from the blank were mostly more negative than the measured ones. This layer's mean shift is negative from the blank and positive from the stack with no layer, so the calculation doesn't show which way it moves a threshold.", "threshold_shift_of_all_cells_V": {"mean": -0.159, "standard_error": 0.066, "cells": 127, "mean_from_the_stack_with_no_layer": 0.106}, "r2SCAN": {"vacuum_step_hafnia_less_silica_eV": -2.806, "slab_gap_eV": 3.256, "highest_filled_state_shares": {"Si": 0.02, "O": 0.96, "Hf": 0.0, "Ta": 0.0, "In": 0.02}, "lowest_empty_state_shares": {"Si": 0.02, "O": 0.5, "Hf": 0.04, "Ta": 0.1, "In": 0.33}, "threshold_shift_V": 0.502, "largest_force_left_eV_per_angstrom": 0.104, "dopants": {"In": {"effective_coordination_number": 4.65, "oxygen_bond_angstrom": 2.104, "share_of_its_oxygens_on_Si": 0.52, "share_of_its_oxygens_on_Hf": 0.43}, "Ta": {"effective_coordination_number": 5.32, "oxygen_bond_angstrom": 1.961, "share_of_its_oxygens_on_Si": 0.42, "share_of_its_oxygens_on_Hf": 0.58}}, "Si_O_Si_bridges": 39, "oxygens_on_one_Si": 18, "O_O_bonds": 0}, "structure_from_the_learned_potentials": {"cell_angstrom": [10.5, 10.5, 29.0], "elements": "Si O Si Si Si O O Si O O Si O O O O O Si O Si O O O O Si O Si Si O O O O Si O O O Si Si Si O O O Si Si Si Si O Si O O O O O O Si O O Si O O O O O O O O O Si O O Si O O Hf Hf O O O O Hf O Hf O O O O O O O Hf O O O O Hf Hf O O O Hf Hf O O Hf Hf O O O Hf O O O O O O O Hf Hf O Hf O O O O O O O O Hf O Hf O Hf Hf O O Hf O Hf O Hf O Hf Hf O Ta In O In O O In In O In O O O In Ta O O O O O O O", "tags": "0001010000011000011101010110001101000011101101101010110000110100111010112122212111221112112122221221222122112211222122111122111212112112212211111111111111111111111111", "positions_angstrom": [[4.517, 4.554, 6.098], [3.075, 4.313, 6.791], [4.161, 9.939, 6.115], [5.433, 6.973, 16.364], [8.043, 7.101, 6.181], [4.21, 0.672, 10.128], [4.951, 3.144, 5.442], [3.866, 0.668, 8.596], [1.1, 3.578, 8.458], [8.564, 9.489, 8.547], [5.426, 1.963, 6.459], [9.984, 7.544, 13.437], [9.687, 2.874, 12.929], [9.339, 2.092, 8.186], [1.422, 2.11, 6.351], [8.844, 5.83, 5.584], [1.598, 0.598, 6.932], [10.141, 5.133, 14.704], [2.368, 9.436, 13.571], [4.078, 8.069, 16.348], [9.036, 8.365, 6.243], [6.179, 3.952, 13.581], [6.899, 2.22, 7.024], [6.29, 5.594, 13.629], [2.257, 0.732, 8.41], [5.244, 5.323, 10.88], [8.338, 9.7, 10.187], [7.51, 6.721, 7.678], [4.508, 1.939, 7.812], [8.569, 0.456, 6.289], [5.208, 5.919, 17.613], [9.502, 6.002, 13.48], [5.689, 4.797, 7.205], [3.637, 5.038, 10.925], [2.621, 10.382, 5.896], [6.006, 6.187, 7.977], [9.541, 4.578, 6.3], [8.461, 1.982, 6.805], [3.743, 3.615, 16.167], [5.711, 6.087, 9.557], [9.428, 8.698, 11.018], [9.264, 9.726, 7.079], [2.901, 4.114, 12.065], [3.888, 2.122, 15.545], [1.624, 3.633, 6.905], [3.757, 9.927, 12.974], [10.085, 8.87, 12.471], [5.227, 0.574, 5.644], [6.845, 9.326, 10.727], [0.638, 4.596, 6.041], [1.1, 9.461, 12.518], [5.017, 7.252, 7.256], [9.167, 9.891, 13.413], [5.598, 3.004, 12.348], [9.304, 4.631, 7.933], [4.519, 5.859, 5.107], [5.155, 7.275, 5.63], [0.322, 10.137, 7.124], [10.017, 5.34, 12.101], [3.521, 0.969, 16.67], [6.736, 7.377, 5.246], [1.994, 10.284, 18.008], [4.384, 8.617, 5.209], [4.37, 9.854, 7.755], [5.981, 3.866, 11.01], [9.667, 3.489, 10.366], [10.386, 3.795, 11.762], [8.979, 3.137, 5.783], [10.373, 0.266, 16.821], [10.008, 3.449, 8.818], [1.861, 10.062, 15.067], [1.468, 3.506, 11.578], [3.752, 2.898, 22.373], [2.11, 6.437, 19.769], [8.995, 1.488, 21.887], [3.754, 1.526, 23.847], [2.005, 4.016, 22.071], [9.066, 2.538, 18.369], [0.253, 2.902, 22.368], [0.43, 2.888, 16.07], [3.985, 9.698, 17.856], [3.736, 2.558, 20.104], [5.501, 1.488, 21.887], [3.75, 6.786, 23.818], [2.054, 7.755, 18.095], [0.335, 7.878, 20.129], [7.393, 0.163, 19.627], [2.007, 9.273, 22.059], [5.4, 6.739, 19.765], [9.014, 8.158, 18.323], [7.253, 4.347, 23.891], [9.166, 5.128, 18.148], [3.749, 4.344, 23.893], [0.256, 8.156, 22.339], [5.501, 5.494, 23.457], [9.001, 4.013, 22.076], [7.136, 5.459, 19.667], [3.758, 9.582, 23.877], [9.005, 0.232, 23.465], [0.393, 8.967, 18.386], [5.5, 4.014, 22.081], [0.255, 4.347, 23.886], [7.255, 8.153, 22.343], [5.535, 1.424, 19.692], [0.252, 6.786, 23.811], [5.498, 6.741, 21.865], [3.883, 0.11, 19.678], [8.982, 6.575, 19.711], [5.51, 9.271, 22.062], [2.005, 6.746, 21.861], [5.711, 2.817, 18.16], [2.422, 7.866, 14.079], [7.25, 1.528, 23.848], [0.257, 9.584, 23.877], [0.254, 1.527, 23.838], [9.045, 1.254, 19.879], [3.757, 8.154, 22.341], [7.25, 6.787, 23.819], [0.282, 3.916, 18.662], [3.636, 7.79, 20.317], [1.673, 2.258, 18.105], [2.439, 2.046, 14.766], [8.997, 6.743, 21.862], [7.259, 9.583, 23.882], [7.825, 10.257, 16.637], [0.227, 5.379, 20.081], [0.162, 0.073, 19.709], [2.004, 5.494, 23.45], [5.522, 6.214, 14.917], [7.25, 2.9, 22.374], [5.323, 8.429, 18.647], [7.175, 9.083, 18.232], [9.002, 5.494, 23.452], [5.324, 1.675, 15.015], [7.263, 2.681, 20.232], [5.508, 0.232, 23.466], [2.008, 1.49, 21.885], [7.512, 3.894, 18.463], [9.005, 9.271, 22.06], [2.008, 0.232, 23.463], [1.98, 4.885, 18.344], [2.078, 1.193, 19.768], [6.819, 1.525, 16.274], [7.289, 7.903, 20.183], [2.088, 7.684, 15.926], [9.34, 9.59, 15.432], [8.738, 0.682, 10.694], [5.222, 10.261, 11.557], [0.338, 2.617, 20.276], [5.708, 0.29, 17.763], [3.938, 4.13, 18.182], [9.121, 3.353, 15.061], [2.622, 4.961, 13.381], [8.376, 1.241, 12.592], [6.765, 7.83, 16.604], [3.977, 2.904, 12.414], [5.672, 6.16, 12.232], [1.789, 4.183, 15.015], [1.472, 1.152, 16.423], [6.274, 1.53, 12.336], [3.931, 5.352, 19.88], [0.259, 8.241, 16.289], [7.512, 3.451, 16.426], [8.153, 1.523, 14.725], [7.886, 5.936, 13.702], [2.033, 5.935, 16.016]]}, "structure_after_r2SCAN": {"cell_angstrom": [10.5, 10.5, 29.0], "elements": "Si O Si Si Si O O Si O O Si O O O O O Si O Si O O O O Si O Si Si O O O O Si O O O Si Si Si O O O Si Si Si Si O Si O O O O O O Si O O Si O O O O O O O O O Si O O Si O O Hf Hf O O O O Hf O Hf O O O O O O O Hf O O O O Hf Hf O O O Hf Hf O O Hf Hf O O O Hf O O O O O O O Hf Hf O Hf O O O O O O O O Hf O Hf O Hf Hf O O Hf O Hf O Hf O Hf Hf O Ta In O In O O In In O In O O O In Ta O O O O O O O", "tags": "0001010000011000011101010110001101000011101101101010110000110100111010112122212111221112112122221221222122112211222122111122111212112112212211111111111111111111111111", "positions_angstrom": [[4.517, 4.554, 6.098], [3.075, 4.313, 6.791], [4.161, 9.939, 6.115], [5.824, 6.865, 16.27], [8.043, 7.101, 6.181], [4.26, 0.646, 10.124], [4.951, 3.144, 5.442], [3.866, 0.668, 8.596], [1.1, 3.578, 8.458], [8.564, 9.489, 8.547], [5.426, 1.963, 6.459], [10.247, 7.534, 13.388], [10.004, 2.854, 12.882], [9.339, 2.092, 8.186], [1.422, 2.11, 6.351], [8.844, 5.83, 5.584], [1.598, 0.598, 6.932], [10.466, 5.125, 14.662], [2.645, 9.386, 13.457], [4.491, 7.969, 16.236], [9.036, 8.365, 6.243], [6.498, 3.881, 13.462], [6.899, 2.22, 7.024], [6.616, 5.517, 13.53], [2.257, 0.732, 8.41], [5.43, 5.317, 10.847], [8.53, 9.667, 10.182], [7.51, 6.721, 7.678], [4.508, 1.939, 7.812], [8.569, 0.456, 6.289], [5.6, 5.818, 17.524], [9.828, 5.966, 13.419], [5.689, 4.797, 7.205], [3.835, 5.015, 10.878], [2.621, 10.382, 5.896], [6.006, 6.187, 7.977], [9.541, 4.578, 6.3], [8.461, 1.982, 6.805], [4.14, 3.484, 16.09], [5.8, 6.163, 9.561], [9.66, 8.651, 10.941], [9.264, 9.726, 7.079], [3.128, 4.037, 11.971], [4.261, 2.007, 15.427], [1.624, 3.633, 6.905], [4.036, 9.933, 12.934], [10.368, 8.833, 12.367], [5.227, 0.574, 5.644], [7.081, 9.311, 10.83], [0.638, 4.596, 6.041], [1.41, 9.343, 12.375], [5.017, 7.252, 7.256], [9.538, 9.902, 13.322], [5.866, 2.982, 12.225], [9.304, 4.631, 7.933], [4.519, 5.859, 5.107], [5.155, 7.275, 5.63], [0.322, 10.137, 7.124], [10.403, 5.332, 12.051], [3.892, 0.812, 16.51], [6.736, 7.377, 5.246], [2.406, 10.196, 17.898], [4.384, 8.617, 5.209], [4.37, 9.854, 7.755], [6.195, 3.871, 10.897], [9.768, 3.494, 10.388], [10.658, 3.77, 11.689], [8.979, 3.137, 5.783], [10.753, 0.157, 16.79], [10.008, 3.449, 8.818], [2.074, 10.028, 14.915], [1.717, 3.415, 11.443], [4.197, 2.791, 22.236], [2.542, 6.342, 19.639], [9.44, 1.38, 21.751], [4.199, 1.418, 23.71], [2.45, 3.909, 21.934], [9.496, 2.456, 18.241], [0.698, 2.794, 22.231], [0.784, 2.799, 15.996], [4.387, 9.582, 17.755], [4.178, 2.469, 19.959], [5.946, 1.38, 21.75], [4.195, 6.678, 23.681], [2.492, 7.68, 17.975], [0.768, 7.779, 20.003], [7.839, 0.078, 19.456], [2.452, 9.165, 21.922], [5.833, 6.635, 19.627], [9.442, 8.078, 18.2], [7.698, 4.239, 23.755], [9.592, 5.043, 18.03], [4.194, 4.236, 23.756], [0.7, 8.049, 22.202], [5.946, 5.387, 23.32], [9.446, 3.906, 21.939], [7.564, 5.367, 19.543], [4.203, 9.475, 23.74], [9.45, 0.124, 23.328], [0.819, 8.878, 18.266], [5.945, 3.906, 21.944], [0.7, 4.239, 23.749], [7.7, 8.045, 22.206], [5.984, 1.292, 19.56], [0.697, 6.678, 23.674], [5.943, 6.634, 21.728], [4.309, 0.024, 19.554], [9.412, 6.485, 19.574], [5.955, 9.163, 21.925], [2.45, 6.638, 21.724], [6.16, 2.673, 18.029], [2.779, 7.824, 13.98], [7.695, 1.421, 23.712], [0.702, 9.476, 23.74], [0.699, 1.42, 23.701], [9.487, 1.163, 19.741], [4.202, 8.046, 22.204], [7.695, 6.679, 23.683], [0.71, 3.826, 18.529], [4.067, 7.703, 20.174], [2.107, 2.17, 17.982], [2.8, 1.968, 14.672], [9.442, 6.635, 21.725], [7.704, 9.476, 23.746], [8.21, 10.148, 16.453], [0.656, 5.284, 19.952], [0.596, -0.023, 19.607], [2.449, 5.387, 23.313], [5.872, 6.095, 14.844], [7.695, 2.792, 22.237], [5.759, 8.333, 18.528], [7.598, 8.979, 18.061], [9.447, 5.386, 23.315], [5.7, 1.578, 14.9], [7.701, 2.58, 20.104], [5.952, 0.124, 23.329], [2.453, 1.382, 21.749], [7.94, 3.805, 18.34], [9.45, 9.164, 21.923], [2.453, 0.124, 23.326], [2.414, 4.792, 18.226], [2.502, 1.092, 19.642], [7.19, 1.439, 16.157], [7.724, 7.805, 20.05], [2.498, 7.56, 15.818], [9.794, 9.486, 15.312], [9.006, 0.64, 10.646], [5.427, 10.288, 11.461], [0.777, 2.521, 20.142], [6.106, 0.162, 17.626], [4.359, 3.987, 18.103], [9.477, 3.323, 14.967], [2.824, 4.878, 13.285], [8.655, 1.228, 12.523], [7.183, 7.689, 16.493], [4.246, 2.872, 12.341], [5.91, 6.116, 12.198], [2.146, 4.071, 14.955], [1.838, 1.052, 16.318], [6.548, 1.519, 12.196], [4.356, 5.256, 19.779], [0.679, 8.13, 16.198], [7.886, 3.389, 16.322], [8.493, 1.494, 14.623], [8.207, 5.856, 13.571], [2.48, 5.818, 15.92]]}, "run_times": ["melt and quench of 2 cells with the learned potential PET-MAD, 64 runs (166 atoms): 2,047 to 6,101 s each on 4 vCPUs (AMD EPYC, Intel Xeon).", "r²SCAN relaxation, 128 runs (166 atoms): 127 to 1,337 s each on 16 vCPUs (AMD EPYC, Intel Xeon).", "HSE06 single point, 4 runs (166 atoms): 655 to 1,292 s each on 16 vCPUs (AMD EPYC, Intel Xeon)."]}